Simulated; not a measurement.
{"formula": "In3NpBr7", "space_group": "Cm", "property": "effective masses", "method": {"name": "r²SCAN+rVV10 without spin–orbit coupling or phonons, as the bare bands' conductivity masses, averaged over each edge's carriers at 300 K", "program": "The DFT code and BoltzTraP2 26.3.1", "known_error": "We have no test on magnets or on bands as narrow as its electrons', whose masses depend strongly on the functional, and whose real carriers often hop as small polarons."}, "notes": ["A carrier's mass is the harmonic mean over directions.", "The distance to the next band is the least at one k-point, among the states within 0.1 eV of the edge.", "A density-of-states mass is that of one band with both spins which would hold as many carriers.", "The moments are held in their order, which a real crystal may have lost at 300 K. Another order, even of nearly the same energy, can halve or double a heavy mass.", "In reality an actinide's 5f bands are much changed by spin–orbit coupling and by correlation, which are left out, so the figures for any edge that is made of them are only a rough guide.", "Coordinates of k are in the reciprocal axes of the conventional cell.", "The remaining notes are on the crystal's structure and ground state.", "A partly filled 5f shell has several states in r²SCAN, and a calculation can end in one that is up to 0.1 eV per atom above the lowest, with another gap and another ranking of the magnetic orders.", "The ground state's moments on neptunium are the spins alone, without the orbital moments that spin–orbit coupling brings. The real moments on neptunium, and their order, may be quite different, or they may vanish.", "r²SCAN puts the filled 5f levels of neptunium too high and the empty ones too low, so the real gap may be much wider than r²SCAN's, as it was by 1.5 to 2 eV in our tests of three dioxides.", "r²SCAN+rVV10 can choose the wrong magnetic order, or give one to a crystal that really has none."], "caution": "Some of these results are doubtful; see the notes after them.", "values": {"electron_mass_mₑ": 9.1, "electron_masses_by_direction_mₑ": {"along b": 5.2, "at 10° from a": 12, "at 10° from the normal to the ab plane": 20}, "electron_density_of_states_mass_mₑ": 7.1, "effective_density_of_conduction_states_at_300_K_per_cm3": 4.8e+20, "conduction_bottom_at": "zone-boundary point k = (1, 0, −0.5)", "distance_to_the_next_conduction_band_of_its_spin_eV": 0.01, "distance_to_the_conduction_bottom_of_the_other_spin_eV": 0.93, "hole_mass_mₑ": 0.91, "hole_masses_by_direction_mₑ": {"along b": 0.56, "at 12° from the normal to the bc plane": 1.2, "at 12° from c": 1.4}, "hole_density_of_states_mass_mₑ": 0.59, "effective_density_of_valence_states_at_300_K_per_cm3": 1.1e+19, "valence_top_at": "Γ", "distance_to_the_next_valence_band_of_its_spin_eV": 0.35, "distance_to_the_valence_top_of_the_other_spin_eV": 0.1}, "structure": {"cell": {"a": 11.257, "b": 9.341, "c": 9.132, "beta": 128.99}, "sites": [["In", "2a", 0, 0, 0], ["In", "4b", 0.0013, 0.306, 0.4067], ["Np", "2a", 0.4275, 0, 0.8494], ["Br", "2a", 0.0909, 0, 0.4689], ["Br", "2a", 0.2521, 0, -0.0355], ["Br", "2a", 0.6572, 0, 0.8183], ["Br", "4b", 0.1167, 0.3126, 0.1604], ["Br", "4b", 0.3631, 0.2753, 0.6712]], "relaxed_in": "r²SCAN+rVV10", "starting_structure": "a calculated one from the Alexandria database"}, "ground_state": {"method": "r²SCAN+rVV10", "program": "dft", "energy_above_hull_meV_per_atom": 120, "magnetic_order": "ferromagnetic", "kind_of_order_is_decided_in_this_method": false}, "notes_on_the_results": {"notes": ["HSE06 puts the conduction bottom at zone-boundary point k = (0, 1, 0), so the electrons' masses may differ from these.", "The gap of these bands, 0.43 eV, is well under HSE06's, 1.05, so their edges may be other states than the real ones, or have other shapes.", "The remaining notes are on the crystal's structure and ground state.", "The crystal's relaxation moved far from the starting structure.", "The magnetic order is undecided, since the states that were compared may fill their orbitals differently."]}, "run_times": {"this_property": ["r²SCAN+rVV10 single point with band energies, 6 runs (11 atoms, 100 k-points, spin-polarised): from 58 s (bands at 1 k-point) to 5.6 min (bands at 265 k-points) on 16 vCPUs, summing to 17 min.", "BoltzTraP2, band interpolation and Boltzmann transport (11 atoms, 7 bands, 566 irreducible k-points): 7 s on 4 vCPUs (AMD EPYC).", "Together these used 4.5 vCPU-hours."]}}